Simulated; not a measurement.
{"property": "capture of carriers at a defect's level", "host": "4H-SiC", "formula": "SiC", "space_group": "P6_3mc", "defect": "B on a site of C next to an interstitial C", "symbol": "B_C–C_i", "level": "(+2/+1)", "lies_on": "the hexagonal site of C", "series": ["Capture at the levels of B_C–C_i in 4H-SiC", "Capture at the (+2/+1) level of B_C in 4H-SiC, alone and with a neighbouring defect", "Capture at the (+2/+1) level of C_i in 4H-SiC, alone and with a neighbouring defect"], "method": "Every value is calculated by DFT, and not measured, in our plane-wave PAW DFT code. Each is under its method's name: the screened hybrid HSE06; DD-r²SCAN, which is r²SCAN with a share of 1/ε∞ = 0.151 of unscreened exact exchange; the middle-range hybrid HISS; or plain r²SCAN, whose gap is too narrow. The cell has 160 sites, on r²SCAN's lattice, with a shifted 2×2×2 k-mesh and smooth cutoffs centred on 390 eV (HSE06, DD-r²SCAN, HISS and r²SCAN). Each charge's start came from a search of many sites, shapes and spins in r²SCAN and HSE06, on an earlier build. HSE06 relaxed those starts. To find two states that a downhill path joins, one charge's structure is then given the other charge and relaxed. Each method relaxed both states at those spins, and followed each along the line through the minima, with closed shells kept unpolarised. Lower electronic states were searched for at both minima's structures, and not at the other points. The points take a looser SCF tolerance than the default, which moved a test's energy by under 0.2 meV. Where the carrier leaves its orbital on the defect, the difference of the two curves is extended as a straight line. Levels have Kumagai and Oba's correction (Phys. Rev. B 89, 195205), and count from that method's own band edges. The ions beyond the cell are added, as a second vibration that a point charge displaces, to the relaxation energies, Huang–Rhys factors, light, barriers and cross-sections. Cross-sections follow Alkauskas, Yan and Van de Walle (Phys. Rev. B 90, 075202), on each method's anharmonic curves. All take HSE06's electron–phonon coupling with the bands within 26 meV of the edge, uncorrected for the cell's charge, and a point charge's Sommerfeld factor at HSE06's harmonic mean mass. That analysis is by our own code. There is no spin–orbit coupling, dispersion term, vibrational entropy or narrowing of the gap by vibrations.", "lab_check": {"result": "This kind missed most of the marks that were set before it was compared with measurements. Only its levels passed. The figures are HSE06's, mostly for Si, Ge and GaN, and no gate oxide or silicon nitride was checked.", "levels": "Passed in HSE06 and DD-r²SCAN, and missed in the other two. 55 of 57 were found, and missed by 0.13 eV on average (10% of the gap), and by up to 0.67. DD-r²SCAN's missed by 0.13, HISS's by 0.18 and r²SCAN's by 0.28. Differences within a host missed by 0.14 eV, which is 90% of their mean size, though those over 0.2 eV had the right sign in 93% of pairs. The only three in oxides (Ga₂O₃ and ZnO) were all about 0.4 eV too shallow (34 to 71% of their depth). HSE06's gaps of GaN and AlN are 8% too narrow, and the other hybrids' 5 to 16% too wide. Oxides' gaps may be further off.", "relaxation_energies": "Missed. 20 were too large by 0.17 eV on average (53% of the measured mean), as an offset and not a factor, and the other hybrids' were larger still. In GaN about 0.07 eV of that comes from how the measured ones are defined. Changes within a host were good to 28%, and those over 0.1 eV had the right sign in 96% of pairs. Ten phonon energies were 37% too low, largely as they leave out the ions beyond the cell.", "light": "Missed. All 16 energies were too low, by 0.45 eV on average (17%; DD-r²SCAN's missed by 12% and HISS's by 11%) and by up to 1.3 in ZnO, though changes over 0.2 eV within a host all had the right sign. Ten widths in GaN were within 11% on average, but their order was unreliable.", "cross_sections": "Missed badly. 30 of 44 got a value. The 16 that release under three times their relaxation energy were off by a median factor of 10, and by up to 10⁵. The other 14 were off by a median factor of about 6,000, and by up to 10¹⁰ or more, nearly all too low, as were all 7 at attractive centres.", "barriers": "Missed. The cross-sections' own had a value for only 11, which missed by 0.02 eV on average, or as much as their size. Of the 16 classical barriers on the curves, 8 were under 0.1 eV, and the rest were 0.12 to 2.3 eV. So a high barrier or a small cross-section here doesn't show that the real capture is slow."}, "known_error": "A random sample, of 69 levels of 25 defects, was repeated in HSE06 in a cell about twice as large, at one k-point. In gaps over 2 eV the levels moved by 0.3% of the gap on average, the relaxation energies by 1.5% of their mean and the barriers by 5% of theirs. In narrower gaps those were 1.3%, 7% and 27%, the last mostly in a few cases. Cross-sections typically moved under twofold, but at worst by over 10⁵ (in Ge). By the later, fuller set of those repeats, about one in nine distances between the minima, and one in seven Huang–Rhys factors, moved by 10% or more. Searching 26 crossings in all coordinates changed their barriers by about 20% of their mean, and lowered 5 by over 0.1 eV. In a small cell, VASP's HSE06 repeated 172 sums of the two relaxation energies to 0.3% of their mean in the wider gaps, and to 0.5% in the narrower. In one more it ended in another electronic state, and was 55% higher. A barrier that rests on an extended curve is rough. Searching 61 defects again, with three times the random moves, found a lower state at 7 of their 183 stable charges (4%).", "definitions": "Q is the mass-weighted distance along the straight line from the higher charge's minimum (x = 0) to the lower's (x = 1). A charge's relaxation energy is its energy at the other's structure above its own minimum. Its phonon energy is from the cell's curvature along Q about that minimum, and its Huang–Rhys factor counts the phonons in its relaxation. A barrier on the curves is the least classical energy at which the two states meet, with the carrier at its band's edge. Tunnelling or a crossing off the line can make a real activation energy far lower, and a repulsive centre's field adds to it. Marcus's is (released − λ)²/4λ, for the mean relaxation energy λ, where the two are within twofold. A capture is inverted if it releases more than the final charge's relaxation energy. Light's energies are vertical ones, between the level and that band's edge. They're given where they lie in the gap and both charges keep the carrier on the defect, and don't show that it glows. A width is at half height, for a Gaussian. It takes one vibration along the line for all those in the cell, and so is narrower than they would give wherever soft and stiff ones both take part. A cross-section is for direct capture by many phonons alone, into one final structure, and is the coefficient over √(3kT/m), with the density-of-states mass. It leaves out capture through excited or hydrogen-like states, other vibrations, Auger capture and light, so a real one can be far larger. The carrier is taken to be in its band, though many oxides trap holes by themselves. A host's atom between the sites, with an empty site beside it, has sometimes just swung aside by about 1 Å, with its bonds whole. A small v is a vacancy.", "notes_with_values_in_HSE06_unless_they_name_another_method": ["Some of these results are doubtful; see the notes after them."], "band_gap_eV": {"HSE06": 3.14, "DD-r²SCAN": 3.5, "HISS": 3.68, "r²SCAN": 2.61}, "level_above_valence_band_eV": {"HSE06": 1.48, "DD-r²SCAN": 1.66, "HISS": 1.83, "r²SCAN": 1.11}, "distance_between_the_minima_u½Å": {"HSE06": 1.0, "DD-r²SCAN": 1.03, "HISS": 1.03, "r²SCAN": 1.02}, "longest_move_of_an_atom_Å": {"HSE06": 0.17, "DD-r²SCAN": 0.18, "HISS": 0.17, "r²SCAN": 0.18}, "part_of_each_relaxation_energy_from_ions_beyond_the_cell_eV": 0.09, "states": [{"charge": 2, "net_spin_μB": 1, "structure_in_HSE06": "One B lies between the sites, with 3 C at 1.67 Å and 3 Si at 2.15 Å.", "relaxation_energy_eV": {"HSE06": 0.59, "DD-r²SCAN": 0.64, "HISS": 0.67, "r²SCAN": 0.6}, "phonon_energy_meV": {"HSE06": 61, "DD-r²SCAN": 62, "HISS": 64, "r²SCAN": 60}, "Huang_Rhys_factor": {"HSE06": 9.0, "DD-r²SCAN": 9.8, "HISS": 9.9, "r²SCAN": 9.3}}, {"charge": 1, "net_spin_μB": 0, "structure_in_HSE06": "One B lies between the sites, with 3 C at 1.73 to 1.74 Å and 6 Si at 2.20 to 2.27 Å.", "relaxation_energy_eV": {"HSE06": 0.47, "DD-r²SCAN": 0.52, "HISS": 0.53, "r²SCAN": 0.48}, "phonon_energy_meV": {"HSE06": 65, "DD-r²SCAN": 67, "HISS": 69, "r²SCAN": 65}, "Huang_Rhys_factor": {"HSE06": 6.5, "DD-r²SCAN": 7.1, "HISS": 7.2, "r²SCAN": 6.7}}], "electron_capture": {"reaction": "B_C–C_i(+2) + e⁻ → B_C–C_i(+1)", "centre": "attractive", "energy_released_eV": {"HSE06": 1.66, "DD-r²SCAN": 1.84, "HISS": 1.85, "r²SCAN": 1.49}, "barrier_on_the_curves_eV": {"HSE06": "not found, as the level stops moving", "DD-r²SCAN": "not found, as the level stops moving", "HISS": "not found, as the level stops moving", "r²SCAN": "not found, as the level stops moving"}, "Marcus's_barrier_eV": {"HSE06": 0.61, "DD-r²SCAN": 0.69, "HISS": 0.64, "r²SCAN": 0.42}, "emitted_light_eV": {"HSE06": 1.19, "DD-r²SCAN": 1.33, "HISS": 1.31, "r²SCAN": 1.02}, "its_width_at_0_K_eV": {"HSE06": 0.37, "DD-r²SCAN": 0.39, "HISS": 0.4, "r²SCAN": 0.37}, "absorbed_light_that_frees_the_carrier_eV": {"HSE06": 2.25, "DD-r²SCAN": 2.49, "HISS": 2.52, "r²SCAN": 2.09}, "no_cross_section": "The curves give none."}, "hole_capture": {"reaction": "B_C–C_i(+1) + h⁺ → B_C–C_i(+2)", "centre": "repulsive", "energy_released_eV": {"HSE06": 1.48, "DD-r²SCAN": 1.66, "HISS": 1.83, "r²SCAN": 1.11}, "Marcus's_barrier_eV": {"HSE06": 0.43, "DD-r²SCAN": 0.5, "HISS": 0.63, "r²SCAN": 0.15}, "emitted_light_eV": {"HSE06": 0.89, "DD-r²SCAN": 1.02, "HISS": 1.16, "r²SCAN": 0.51}, "its_width_at_0_K_eV": {"HSE06": 0.51, "DD-r²SCAN": 0.53, "HISS": 0.55}, "absorbed_light_that_frees_the_carrier_eV": {"HSE06": 1.95, "DD-r²SCAN": 2.17, "HISS": 2.37, "r²SCAN": 1.59}, "doubts_on_the_cross_section": "The coupling along the line is very weak, as it is where symmetry forbids it, so other vibrations, or a band just past the edge, may carry the capture.", "direct_multiphonon_cross_section_at_300_K_cm²": {"HSE06": 1.5e-22, "DD-r²SCAN": 5.2e-23, "HISS": 1.6e-23, "r²SCAN": 3.9e-21}, "its_range_among_the_hybrids_in_decades": 1.0, "in_HSE06": {"coupling_eV_per_u½Å": 0.0017, "coupling_taken_at": "B_C–C_i(+2)", "Sommerfeld_factor_at_300_K": 0.0028, "coefficient_at_300_K_cm³_per_s": 1.4e-15, "cross_section_cm²": {"150 K": 1.9e-23, "450 K": 5.7e-22}, "its_activation_energy_near_300_K_eV": 0.08}}, "agreement_between_methods": {"the_level_lies": {"in the gap's lower half": "HSE06, DD-r²SCAN, HISS and r²SCAN"}, "the_electron's_capture_is": {"inverted": "HSE06, DD-r²SCAN, HISS and r²SCAN"}, "the_hole's_capture_is": {"inverted": "HSE06, DD-r²SCAN, HISS and r²SCAN"}, "range_of_λ_among_the_hybrids_as_percent_of_its_mean": 13}, "atoms_in_HSE06": {"orbital_that_takes_the_carrier": "By Löwdin's projections at x = 0.5 and one k-point, which can make like atoms differ, it has 41% on B1 (mostly p), and 4% on the half of the atoms that is furthest from the defect.", "bonds_and_near_distances_that_change_most_Å_from_+2_to_+1": ["B1–Si4 2.457 → 2.271", "Si6–B1 2.458 → 2.274", "Si5–B1 2.458 → 2.274", "C3–B1 1.667 → 1.735", "C2–B1 1.667 → 1.735", "C1–B1 1.666 → 1.733"], "columns": "atom | place at x = 0, in Å from the defect's middle | move to x = 1, in Å | moments at x = 0 and 1, in μB | Bader charges likewise", "nearest_atoms": ["B1 | 0.00 0.00 0.00 | 0.00 0.00 -0.17 | 0.28 0.00 | 1.34 0.73", "C1 | 1.43 0.82 0.23 | 0.03 0.02 0.02 | 0.06 0.00 | -2.87 -2.88", "C2 | 0.00 -1.65 0.23 | 0.00 -0.03 0.02 | 0.06 0.00 | -2.87 -2.88", "C3 | -1.43 0.83 0.23 | -0.03 0.02 0.01 | 0.06 0.00 | -2.87 -2.88", "Si1 | 1.66 -0.96 0.97 | -0.02 0.01 -0.01 | 0.02 0.00 | 2.87 2.86", "Si2 | 0.00 1.92 0.97 | 0.00 -0.03 -0.01 | 0.02 0.00 | 2.87 2.87", "Si3 | -1.66 -0.96 0.97 | 0.02 0.01 -0.01 | 0.02 0.00 | 2.87 2.86", "Si4 | 1.52 0.88 -1.71 | -0.06 -0.03 0.03 | 0.06 0.00 | 2.85 2.85", "Si5 | -1.53 0.88 -1.71 | 0.05 -0.03 0.03 | 0.06 0.00 | 2.85 2.85", "Si6 | 0.00 -1.76 -1.71 | 0.00 0.06 0.03 | 0.06 0.00 | 2.85 2.85"]}, "curves_in_HSE06": {"columns": "x | Q in u½Å | the cell's energy in eV above its own minimum, of B_C–C_i(+2) | of B_C–C_i(+1). Brackets mark a point that the curve leaves out, as one charge's electrons are changing their state there or before it, and a dash one that wasn't obtained.", "points": ["-2.57 | -2.56 | 2.627 | (3.557)", "-1.92 | -1.92 | 1.429 | (2.352)", "-1.23 | -1.22 | 0.583 | 1.430", "-0.55 | -0.55 | 0.123 | 0.784", "0.00 | 0.00 | 0.000 | 0.380", "0.25 | 0.25 | 0.028 | 0.230", "0.50 | 0.50 | 0.118 | 0.110", "0.75 | 0.75 | 0.274 | 0.030", "1.00 | 1.00 | 0.501 | 0.000", "1.55 | 1.55 | 1.277 | 0.177", "2.00 | 1.99 | 2.185 | 0.629", "2.45 | 2.43 | 3.364 | 1.421", "2.90 | 2.89 | (4.619) | 2.617"]}, "host_crystal": {"primitive_cell_Å": ["3.0779 0.0000 0.0000", "-1.5390 2.6655 0.0000", "0.0000 0.0000 10.0772"], "supercell_matrix": [[0, 4, 0], [2, -1, -1], [-5, -2, 0]], "nearest_image_Å": 12.3, "means_over_directions_in_r²SCAN": {"optical_permittivity": 6.64, "static_permittivity": 10.0, "mean_longitudinal_optical_phonon_meV": 121}, "masses_of_one_band_and_valley_in_HSE06": {"electron": {"density_of_states": 0.35, "harmonic_mean": 0.34}, "hole": {"density_of_states": 1.6, "harmonic_mean": 0.68}}}, "notes_on_the_results": {"notes_with_values_in_HSE06_unless_they_name_another_method": ["In B_C–C_i(+2), B has left its site.", "In B_C–C_i(+1), B has left its site.", "In HSE06, DD-r²SCAN, HISS and r²SCAN the level stops moving along the line before it reaches the conduction band. An excited state, which an extended curve may follow, or other motions could still take it there, so this doesn't show that electrons are captured slowly."]}, "run_times": ["HSE06 relaxation and search for lower electronic states in our DFT code, 3 runs (161 atoms): 20 to 28 s each on one H100.", "HSE06 in our DFT code: both charges' relaxations, the points of both curves, and the searches for lower electronic states (161 atoms): 156 s on one H100.", "HSE06 relaxation of the perfect supercell, and band edges in the primitive cell, in our DFT code (160 atoms): 12 s on one H200.", "HSE06 electron–phonon couplings with the band edges in our DFT code (161 atoms): 93 s on one H100.", "DD-r²SCAN in our DFT code: both charges' relaxations, the points of both curves, and the searches for lower electronic states (161 atoms): 201 s on one H100.", "DD-r²SCAN relaxation of the perfect supercell, and band edges in the primitive cell, in our DFT code (160 atoms): 15 s on one H100.", "HISS in our DFT code: both charges' relaxations, the points of both curves, and the searches for lower electronic states (161 atoms): 189 s on one H100.", "HISS relaxation of the perfect supercell, and band edges in the primitive cell, in our DFT code (160 atoms): 33 s on one H200.", "r²SCAN in our DFT code: both charges' relaxations, the points of both curves, and the searches for lower electronic states (161 atoms): 980 s on 32 vCPUs (AMD EPYC 9755).", "r²SCAN relaxation of the perfect supercell, and band edges in the primitive cell, in our DFT code (160 atoms): 17 s on 32 vCPUs (AMD EPYC)."]}